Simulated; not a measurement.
{"formula": "Y2SiO5", "space_group": "C2/c", "property": "the electronic and static permittivities, Born charges and optical vibrations at Γ", "method": {"name": "the dielectric response, starting from the crystal as relaxed in r²SCAN", "program": "our DFT code", "run_in": "r²SCAN", "as_run": ["Our DFT code calculated the response to a field and the vibrations at Γ by perturbation theory in r²SCAN, for the relaxed crystal."], "by_quantity": ["birefringence: r²SCAN, of the electrons alone, at long wavelengths; in size", "refractive index: r²SCAN, of the electrons alone, at long wavelengths"], "in_general": "Perturbation theory gives the electronic permittivity and, except in most magnets, the Born charges. Where it can't take the ground state's functional, another stands in. Harmonic vibrations give the ions' part. Against measurements, r²SCAN's electronic permittivity was typically 5% off (HSE06's 2%), at worst 31% high or 66% low, and the top frequency 3%. Across 120 crystals, r²SCAN's static permittivity was typically 4% off below 20, and 21% above. Our DFT code gives the electrons' response and force constants. A repeat uses VASP. Our own scripts take slopes where runs give only forces or Berry phases, impose symmetry and sum rules, find the modes, and apply Gonze and Lee's formulas."}, "notes": ["Our DFT code calculated the response to a field and the vibrations at Γ by perturbation theory in r²SCAN, for the relaxed crystal."], "structure": {"cell": {"a": 14.434, "b": 6.736, "c": 10.424, "beta": 122.21}, "sites": [["Y", "8f", 0.0366, 0.2446, 0.4652], ["Y", "8f", 0.1415, 0.1237, 0.8351], ["Si", "8f", 0.1814, 0.4094, 0.3076], ["O", "8f", 0.0179, 0.0955, 0.8976], ["O", "8f", 0.0896, 0.4984, 0.1419], ["O", "8f", 0.1191, 0.2131, 0.3203], ["O", "8f", 0.2037, 0.1465, 0.6752], ["O", "8f", 0.2005, 0.4322, 0.9375]], "relaxed_in": "r²SCAN", "starting_structure": "a measured one from the Crystallography Open Database"}, "values": {"electronic_permittivity": 3.3, "static_permittivity": 11.0, "refractive_index": 1.817, "birefringence": 0.027, "lowest_optical_vibration_at_Γ_in_cm⁻¹": 59, "highest_vibration_at_Γ_without_the_longitudinal_shift_in_cm⁻¹": 994, "highest_vibration_at_Γ_with_the_longitudinal_shift_in_cm⁻¹": 1050}, "notes_on_the_results": {"notes": ["Electronic permittivity ε∞, with the ions held: 3.27 along b, and from 3.27 to 3.37 in the plane of a and c, with a mean of 3.30. Well below the gap and above the vibrations, the mean gives a refractive index of 1.817, and the birefringence is 0.027.", "Born charges in e, as means over directions, with their range over an element's sites: Y +3.69 to +3.74, Si +3.23, O −2.37 to −2.05.", "Static permittivity, with the ions free and the cell held: 11.0 along b, and from 10.0 to 12.0 in the plane of a and c, with a mean of 11.0. Of the 7.69 that the ions add to the mean, 0.99 comes from the vibration at 214 cm⁻¹ (kinetic energy 72% O and 25% Y) and 0.70 from that at 306 cm⁻¹ (86% O and 12% Y). The lowest vibration that adds 0.1 or more is at 59 cm⁻¹ (62% Y and 34% O), and adds 0.30. The polar vibrations' mean frequency, weighted by what each adds and taken over inverse squares, is 190 cm⁻¹.", "Optical vibrations at Γ, without the longitudinal shift, run from 59 to 994 cm⁻¹, and number 93. The lowest one's kinetic energy is 62% Y and 34% O, and the highest one's 59% O and 40% Si. With the field that a long polar wave brings, the highest frequency in any direction is 1050 cm⁻¹."]}, "run_times": {"this_calculation": ["Our DFT code, r²SCAN DFPT Γ-point phonons, permittivity and Born charges with their ground state (32 atoms, 30 k-points): 33 min on 16 vCPUs (Intel Xeon)."]}}